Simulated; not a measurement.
{"formula": "InN", "crystal": "InN", "space_group": "P6_3mc", "property": "how much a point defect lowers the lattice thermal conductivity", "of": {"defect": "Mg on In's site", "site": "2b (0.3333, 0.6667, -0.0022)", "charge": -1, "unpaired_electrons": 0, "guest's_distance_from_that_site_in_r²SCAN_Å": 0.01, "masses_amu": {"Mg": 24.3, "In": 114.8}, "1e20_per_cm3_as_percent_of_the_atoms": 0.16}, "series": ["Defects on In's site in InN, at a charge of −1, as scatterers of heat", "Mg on In's site in InN, at each charge, as a scatterer of heat", "Mg on In's site in different crystals, at a charge of −1, as a scatterer of heat"], "method": {"programs": "VASP 6.6.1 for the forces, phono3py 4.13 for three-phonon scattering and the Boltzmann equation, FourPhonon 1.3 for four-phonon scattering, and our own scripts for the sum over the three lowest branches, isotope scattering (by Tamura's formula), relaxations, force constants and T-matrix", "steps": ["The defect's spin and starting structure were taken from a separate search of ours in VASP, among several structures. By that search's energies in r²SCAN, set against HSE06's band edges, this is its stable charge for Fermi levels from 0.05 to 0.68 eV above the valence-band top, in a gap of 0.68 eV.", "It was relaxed in r²SCAN in supercells of 72 and 192 sites, and from r²SCAN's structure in HSE06 and in PBEsol in 72, each at that method's own lattice constants, in a uniform background charge. Since one k-point can distort a defect in the small supercell, r²SCAN relaxed it there with 3 symmetric ones, and the force that one alone then leaves was taken out of the other two methods' relaxations. Its distances and stretching constants are given for the large supercell in r²SCAN, and for the small one in the other two.", "In each of those, force constants were calculated for the guest and its first neighbours, and for any far-moved or spin-bearing atoms and their neighbours, by moves of ±0.02 Å, with symmetry used for equivalent atoms. In r²SCAN's small supercell that was done for the nearest 18 atoms, out to about the second neighbours, and every method takes the outer ones' part from there. HSE06 and PBEsol take the change from the small supercell to the large one from r²SCAN. Further out, to about 10 Å, the change in the force constants comes from the defect's strain and the pure crystal's third-order constants.", "Each phonon's rate of scattering is the T-matrix's, which holds to all orders for one defect in an endless crystal (after Mingo and others, 2010). It's averaged over the defect's orientations, multiplied by the concentration, and added to the phonon's other rates. A rate that is given for a frequency is a weighted mean over the phonons within about 12% of it, each scaled to it as the fourth power (or within about 20% and as the square, for the pure crystal's). So near a sharp resonance it can be far from the rate at that very frequency. Mass and bonds interfere, so their separate parts don't add up to the whole. A resonance here is a frequency at which one scattering channel's phase shift rises through an odd multiple of π/2, where that channel scatters as strongly as it can. It may be sharp or very broad, and is counted only if the shift goes on by at least 0.1π before it falls back. The shifts are found with the crystal's spectrum smoothed over about 0.2% of its highest frequency, so a resonance that needs a sharper feature of that spectrum, such as a flat band's edge, isn't counted. In 200 tests on coarser grids of frequencies and wavevectors, 96% gave the same result within 3%. In the others the lowest resonance moved by up to 60%, or was found on only one grid.", "The pure crystal was relaxed in each method, at 0 K and with no thermal expansion. HSE06's was relaxed in r²SCAN with the hybrid's change in the forces and stress added, as found in a supercell of 72 atoms.", "Its harmonic force constants come from moving each atom by ±0.02 Å, in r²SCAN in a supercell of 192 atoms. HSE06's and PBEsol's are those, plus the method's own difference from r²SCAN in 72 atoms. Each supercell has one k-point, away from Γ, and a cutoff of 420 eV. The dipoles' long-range part has VASP's Born charges in PBEsol, and the electronic permittivity in HSE06 from our DFT code. It's multiplied by 1.08 in HSE06 and 0.89 in PBEsol, as fitted to their distant force constants.", "Its third- and fourth-order constants were fitted to the forces in small, randomly shaken supercells, in r²SCAN and in PBEsol. HSE06 has no fit of its own. It takes r²SCAN's, with the third order multiplied by 1.02, the ratio of the two methods' cubic forces in one shaken supercell.", "The conductivity is the lattice's alone, with three-phonon, four-phonon and natural isotope scattering, and is a mean over directions unless one is named. Relaxation times were summed over a mesh of 10,625 wavevectors, except in the three lowest branches, which our own script summed over 6,000 distinct ones that crowd towards Γ. There the three- and four-phonon rates are interpolated, with the three-phonon ones near Γ calculated on meshes two and four times as fine. For longer waves than were calculated, both are taken to fall as the square of the frequency. What the full solution of the Boltzmann equation adds to the relaxation times' result was taken from a mesh of 2,025 wavevectors, and the tunnelling between branches was added."], "known_error": "This method missed our pass mark against measurements at 300 K. For 11 impurities that give few free carriers, r²SCAN's added thermal resistivity is typically off by a factor of 1.6, either way, where the mark was 1.5. The worst three are off by 2.5 to 3, and the conductivity itself typically by 22%. Of 21 pairs of their samples that differ clearly, 15 are in the right order. A twelfth impurity gave no result. It's much worse for dopants that give free carriers. For five in Si, 3C-SiC and GaN, the measured added resistivity is typically four times r²SCAN's, and can be far more, probably because the carriers' own scattering is left out. So these values aren't those of a crystal with that many free carriers. The change in the force constants is cut off beyond the nearest atoms, in every method alike. Against r²SCAN's own forces for a frozen sound wave, on ten dopants, that put the bonds' part of the scattering off by about 10% in the middle of the acoustic band, and by a typical factor of 1.5 (2.7 at worst) at the lowest frequencies tested, either way. Against published calculations of 12 defects, r²SCAN's added resistivity is within 40% for nine. For three shallow dopants it's about two to four times smaller than theirs, which we haven't explained."}, "results": {"r²SCAN": {"mean_conductivity_at_300_K_without_free_carriers_W_per_m_K": {"pure": 114, "1e17 per cm³": 114, "1e18 per cm³": 112, "1e19 per cm³": 99.8, "1e20 per cm³": 63.7, "1e21 per cm³": 25.0}, "defects_per_cm3_that_lower_it_by": {"a tenth": 7.6e+18, "half": 1.4e+20}, "with_1e20_defects_per_cm3": {"fall_at_300_K_percent": 44, "added_thermal_resistivity_at_300_K_m_K_per_kW": 6.9, "conductivity_at_300_K_with_part_of_the_scattering_W_per_m_K": {"the change of mass alone": 67.1, "the change of the bonds alone": 93.1}, "other_conductivities_W_per_m_K": {"across c, at 300 K": {"pure": 111, "with_defects": 62.3}, "along c, at 300 K": {"pure": 120, "with_defects": 66.6}, "at 200 K": {"pure": 196, "with_defects": 93.0}, "at 400 K": {"pure": 78.2, "with_defects": 48.7}, "at 600 K": {"pure": 46.4, "with_defects": 33.2}, "with boundaries that limit free paths to 20 nm, at 300 K": {"pure": 12.7, "with_defects": 9.96}, "with boundaries that limit free paths to 100 nm, at 300 K": {"pure": 35.3, "with_defects": 22.0}, "with boundaries that limit free paths to 1000 nm, at 300 K": {"pure": 80.0, "with_defects": 42.5}}, "below_which_half_of_the_heat_is_carried_by_relaxation_times_at_300_K": {"frequency_THz": {"pure": 2.7}, "free_path_nm": {"pure": 260}}, "mean_scattering_rates_of_phonons_at_300_K_per_ns": {"0.5 THz": {"by_the_defects": 0.014, "by_their_mass_alone": 0.012, "by_their_bonds_alone": 0.0017, "in_the_pure_crystal": 1.4}, "1 THz": {"by_the_defects": 0.22, "by_their_mass_alone": 0.18, "by_their_bonds_alone": 0.037, "in_the_pure_crystal": 3.0}, "1.5 THz": {"by_the_defects": 1.1, "by_their_mass_alone": 0.85, "by_their_bonds_alone": 0.22, "in_the_pure_crystal": 5.3}, "2 THz": {"by_the_defects": 3.3, "by_their_mass_alone": 2.5, "by_their_bonds_alone": 0.81, "in_the_pure_crystal": 11}, "3 THz": {"by_the_defects": 30, "by_their_mass_alone": 20, "by_their_bonds_alone": 10, "in_the_pure_crystal": 38}, "4 THz": {"by_the_defects": 57, "by_their_mass_alone": 49, "by_their_bonds_alone": 6.8, "in_the_pure_crystal": 25}}}, "lowest_resonance": {"frequency_THz": 5.0}, "the_guest's_neighbours": [{"to": "4 N", "distance_Å": 2.1, "stretching_constant_eV_per_Å2": 4.0}], "In's_neighbours_in_the_pure_crystal": [{"to": "3 N", "distance_Å": 2.16, "stretching_constant_eV_per_Å2": 7.0}, {"to": "1 N", "distance_Å": 2.17, "stretching_constant_eV_per_Å2": 6.5}], "principal_stiffnesses_against_moving_that_atom_alone_eV_per_Å2": {"Mg": [9.6, 10.2, 10.2], "In in the pure crystal": [13.9, 14.7, 14.7]}}, "HSE06": {"mean_conductivity_at_300_K_without_free_carriers_W_per_m_K": {"pure": 128, "1e17 per cm³": 128, "1e18 per cm³": 125, "1e19 per cm³": 111, "1e20 per cm³": 70.2, "1e21 per cm³": 27.8}, "defects_per_cm3_that_lower_it_by": {"a tenth": 6.8e+18, "half": 1.3e+20}, "with_1e20_defects_per_cm3": {"fall_at_300_K_percent": 45, "added_thermal_resistivity_at_300_K_m_K_per_kW": 6.4, "conductivity_at_300_K_with_part_of_the_scattering_W_per_m_K": {"the change of mass alone": 73.9, "the change of the bonds alone": 101}, "other_conductivities_W_per_m_K": {"across c, at 300 K": {"pure": 126, "with_defects": 69.1}, "along c, at 300 K": {"pure": 132, "with_defects": 72.3}, "at 200 K": {"pure": 221, "with_defects": 103}, "at 400 K": {"pure": 87.6, "with_defects": 53.7}, "at 600 K": {"pure": 52.0, "with_defects": 36.6}, "with boundaries that limit free paths to 20 nm, at 300 K": {"pure": 13.3, "with_defects": 10.4}, "with boundaries that limit free paths to 100 nm, at 300 K": {"pure": 37.6, "with_defects": 23.0}, "with boundaries that limit free paths to 1000 nm, at 300 K": {"pure": 87.7, "with_defects": 45.2}}, "below_which_half_of_the_heat_is_carried_by_relaxation_times_at_300_K": {"frequency_THz": {"pure": 2.8}, "free_path_nm": {"pure": 280}}, "mean_scattering_rates_of_phonons_at_300_K_per_ns": {"0.5 THz": {"by_the_defects": 0.013, "by_their_mass_alone": 0.011, "by_their_bonds_alone": 0.0018, "in_the_pure_crystal": 1.1}, "1 THz": {"by_the_defects": 0.2, "by_their_mass_alone": 0.16, "by_their_bonds_alone": 0.035, "in_the_pure_crystal": 2.6}, "1.5 THz": {"by_the_defects": 0.96, "by_their_mass_alone": 0.76, "by_their_bonds_alone": 0.2, "in_the_pure_crystal": 4.8}, "2 THz": {"by_the_defects": 2.9, "by_their_mass_alone": 2.2, "by_their_bonds_alone": 0.7, "in_the_pure_crystal": 9.6}, "3 THz": {"by_the_defects": 27, "by_their_mass_alone": 17, "by_their_bonds_alone": 10, "in_the_pure_crystal": 38}, "4 THz": {"by_the_defects": 52, "by_their_mass_alone": 44, "by_their_bonds_alone": 7.4, "in_the_pure_crystal": 25}}}, "lowest_resonance": {"frequency_THz": 5.1}, "the_guest's_neighbours": [{"to": "4 N", "distance_Å": 2.11, "stretching_constant_eV_per_Å2": 3.8}], "In's_neighbours_in_the_pure_crystal": [{"to": "4 N", "distance_Å": 2.16, "stretching_constant_eV_per_Å2": 6.9}], "principal_stiffnesses_against_moving_that_atom_alone_eV_per_Å2": {"Mg": [9.5, 10.1, 10.1], "In in the pure crystal": [14.2, 15.1, 15.1]}}, "PBEsol": {"mean_conductivity_at_300_K_without_free_carriers_W_per_m_K": {"pure": 109, "1e17 per cm³": 108, "1e18 per cm³": 107, "1e19 per cm³": 95.9, "1e20 per cm³": 61.7, "1e21 per cm³": 24.1}, "defects_per_cm3_that_lower_it_by": {"a tenth": 8.1e+18, "half": 1.5e+20}, "with_1e20_defects_per_cm3": {"fall_at_300_K_percent": 43, "added_thermal_resistivity_at_300_K_m_K_per_kW": 7.0, "conductivity_at_300_K_with_part_of_the_scattering_W_per_m_K": {"the change of mass alone": 65.0, "the change of the bonds alone": 89.9}, "other_conductivities_W_per_m_K": {"across c, at 300 K": {"pure": 106, "with_defects": 60.3}, "along c, at 300 K": {"pure": 115, "with_defects": 64.5}, "at 200 K": {"pure": 188, "with_defects": 90.5}, "at 400 K": {"pure": 74.4, "with_defects": 47.0}, "at 600 K": {"pure": 43.9, "with_defects": 31.8}, "with boundaries that limit free paths to 20 nm, at 300 K": {"pure": 12.3, "with_defects": 9.67}, "with boundaries that limit free paths to 100 nm, at 300 K": {"pure": 33.9, "with_defects": 21.4}, "with boundaries that limit free paths to 1000 nm, at 300 K": {"pure": 76.4, "with_defects": 41.4}}, "below_which_half_of_the_heat_is_carried_by_relaxation_times_at_300_K": {"frequency_THz": {"pure": 2.6}, "free_path_nm": {"pure": 280}}, "mean_scattering_rates_of_phonons_at_300_K_per_ns": {"0.5 THz": {"by_the_defects": 0.016, "by_their_mass_alone": 0.013, "by_their_bonds_alone": 0.0026, "in_the_pure_crystal": 1.4}, "1 THz": {"by_the_defects": 0.24, "by_their_mass_alone": 0.19, "by_their_bonds_alone": 0.048, "in_the_pure_crystal": 3.1}, "1.5 THz": {"by_the_defects": 1.2, "by_their_mass_alone": 0.9, "by_their_bonds_alone": 0.26, "in_the_pure_crystal": 5.5}, "2 THz": {"by_the_defects": 3.6, "by_their_mass_alone": 2.6, "by_their_bonds_alone": 0.92, "in_the_pure_crystal": 11}, "3 THz": {"by_the_defects": 30, "by_their_mass_alone": 21, "by_their_bonds_alone": 7.3, "in_the_pure_crystal": 37}, "4 THz": {"by_the_defects": 58, "by_their_mass_alone": 51, "by_their_bonds_alone": 6.2, "in_the_pure_crystal": 23}}}, "lowest_resonance": {"frequency_THz": 4.8}, "the_guest's_neighbours": [{"to": "4 N", "distance_Å": 2.1, "stretching_constant_eV_per_Å2": 4.1}], "In's_neighbours_in_the_pure_crystal": [{"to": "4 N", "distance_Å": 2.16, "stretching_constant_eV_per_Å2": 6.8}], "principal_stiffnesses_against_moving_that_atom_alone_eV_per_Å2": {"Mg": [9.4, 9.9, 9.9], "In in the pure crystal": [13.5, 14.2, 14.2]}}}, "agreement": "At 300 K, 1e20 of these defects per cm³ lower the mean conductivity by 44% in r²SCAN, 45% in HSE06 and 43% in PBEsol. So the methods agree closely on the added resistivity, whose largest value is 1.09 times the smallest. Beside that of the In that it replaces, the guest's mean stiffness is 31% lower in r²SCAN, 33% lower in HSE06 and 31% lower in PBEsol. In every method the change of mass alone scatters more than that of the bonds. The lowest resonance is at 5.0 THz in r²SCAN, 5.1 THz in HSE06 and 4.8 THz in PBEsol.", "structure": {"host": {"cell_in_Å": {"r²SCAN": {"a": 3.552, "c": 5.729}, "HSE06": {"a": 3.541, "c": 5.712}, "PBEsol": {"a": 3.538, "c": 5.716}}, "sites_in_r²SCAN": [["In", "2b", 0.3333, 0.6667, -0.0022], ["N", "2b", 0.3333, 0.6667, 0.3772]], "starting_structure": "a measured one from the Crystallography Open Database"}, "the_guest's_place_in_r²SCAN_as_fractions_of_the_cell": [0.333, 0.667, 0.999], "nearby_atoms_in_r²SCAN_in_Å_from_the_guest_with_x_along_a_and_y_in_the_plane_of_a_and_b": [["Mg", 0.0, 0.0, 0.0], ["N", 1.73, -0.99, -0.67], ["N", 0.0, 1.99, -0.67], ["N", -1.73, -1.0, -0.67], ["N", 0.0, 0.0, 2.11], ["In", 1.75, -1.01, 2.82], ["In", 0.0, 2.02, 2.82], ["In", -1.75, -1.01, 2.82], ["In", 1.76, -1.02, -2.82], ["In", 0.0, 2.03, -2.82], ["In", -1.76, -1.02, -2.82], ["In", -1.74, 3.05, -0.01], ["In", 1.77, -3.03, -0.01], ["In", 3.51, -0.01, -0.01], ["In", 1.75, 3.05, -0.01], ["In", -3.51, -0.01, -0.01], ["In", -1.76, -3.03, -0.01], ["N", 0.0, 0.0, -3.58]]}, "notes": {"on all the methods": ["These values are for this defect alone, spread at random, with no clusters or precipitates. The higher concentrations may be far more than the crystal can dissolve.", "A charged defect comes with free carriers or with other defects that balance its charge, and their own scattering is left out, as is any heat that carriers conduct. For a shallow dopant, the free carriers can scatter more than the dopant does.", "The charge's pull on the ions is included only within the supercell. In 16 tests in r²SCAN, carrying it on to 11 Å by Coulomb's law typically raised the added resistivity by about 10% (from −4 to +21%), so it's probably a little low here, unless other charges screen that pull. The rates at the lowest frequencies typically rose by half, and at most nearly threefold, while some others fell. In 56 more tests it moved the lowest resonance by over 10% in about a tenth, and at most by a factor of two.", "Spin–orbit coupling is left out.", "In r²SCAN, the added resistivity at 1e20 per cm³ changes by 1.8% without the finest mesh of wavevectors, by relaxation times, and by 6.6% if the second neighbours' own force constants come from the strain alone.", "The pure crystal's band gap closes, or nearly so, at Γ in PBEsol. The supercells' k-points avoid Γ, and have a gap.", "The pure crystal's own force constants and scattering rates were calculated once beforehand, in 780 core-hours, which the runs below leave out.", "VASP prints its BRMIX warning once in a charged cell's first, rough run, since that starts from neutral atoms' density. That one is harmless."]}, "run_times": ["r²SCAN relaxation in VASP, 2 runs (72 to 192 atoms): 868 to 2,094 s each on 32 vCPUs (Intel Xeon).", "r²SCAN relaxation in VASP (72 atoms): 308 s on 16 vCPUs (AMD EPYC).", "r²SCAN force constants in VASP, 3 runs (72 atoms): 538 to 2,357 s each on 16 vCPUs (AMD EPYC, Intel Xeon).", "the change in the force constants, and the supercell's stability, 4 runs: 2 to 3 s each on 4 vCPUs (AMD EPYC, Intel Xeon).", "r²SCAN force constants in VASP, 3 runs (192 atoms): 2,840 to 6,693 s each on 32 vCPUs (AMD EPYC, Intel Xeon).", "the T-matrix, and the Boltzmann equation in phono3py, 3 runs: 307 to 318 s each on 16 vCPUs (AMD EPYC).", "the scattering's phase shifts, for any resonances, 3 runs: 65 to 94 s each on 16 vCPUs (AMD EPYC).", "HSE06 relaxation in VASP (72 atoms): 961 s on 32 vCPUs (AMD EPYC).", "HSE06 force constants in VASP, 3 runs (72 atoms): 2,252 to 2,424 s each on 32 vCPUs (AMD EPYC).", "PBEsol relaxation in VASP (72 atoms): 149 s on 16 vCPUs (AMD EPYC).", "PBEsol force constants in VASP (72 atoms): 1,066 s on 16 vCPUs (AMD EPYC)."]}